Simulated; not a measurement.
{"formula": "LaHf2F11", "space_group": "Ibam", "property": "spin–orbit splittings at the band edges", "method": {"name": "r²SCAN with spin–orbit coupling", "program": "dft", "known_error": "In our tests on 11 semiconductors with no atom heavier than tellurium, r²SCAN's split-off energies were typically 5% under the measured ones (in Carrier and Wei, arXiv:cond-mat/0403409), while its gaps are usually too narrow, and its spin splittings have had only one test against measurement (Sakano et al., arXiv:1205.3005)."}, "notes": ["The bands, and so the gap, were made self-consistent with spin–orbit coupling, with no atom moved.", "The crystal has an inversion, which with time reversal keeps every level twofold, so no band's spins are split.", "Coordinates of k are in the reciprocal axes of the conventional cell.", "The remaining notes are on the crystal's structure and ground state.", "The gap of a halide in r²SCAN is typically 25 to 35% too narrow, by our tests."], "values": {"r²SCAN_gap_without_the_coupling_eV": 7.27, "r²SCAN_gap_with_the_coupling_eV": 7.2, "valence_top_at": "near k = (0.21, 0, 0.96)", "conduction_bottom_at": "zone-boundary point k = (0.5, 0.5, 0)", "valence_spin_splitting_meV": 0, "valence_spin_splitting_coefficient_α_eV_Å": 0, "conduction_spin_splitting_meV": 0, "conduction_spin_splitting_coefficient_α_eV_Å": 0}, "structure": {"cell": {"a": 7.76, "b": 10.089, "c": 11.146}, "sites": [["La", "4a", 0, 0, 0.25], ["Hf", "8j", 0.1314, 0.3196, 0], ["F", "4d", 0.5, 0, 0], ["F", "8j", 0.1314, 0.7196, 0], ["F", "16k", 0.1022, 0.1879, 0.1351], ["F", "16k", 0.238, 0.0768, 0.3732]], "relaxed_in": "r²SCAN", "starting_structure": "a calculated one from the Materials Project"}, "ground_state": {"method": "r²SCAN", "program": "dft", "energy_above_hull_meV_per_atom": 8, "magnetic_order": "none"}, "notes_on_the_results": {"notes": ["Without the coupling, neither edge is a threefold level that lies clear of the other bands, so no split-off energy is given."]}, "run_times": {"this_property": ["r²SCAN+SOC single point with band energies (28 atoms, 3×3×3 k-mesh, with a search for the band edges over many further k-points): 63 s on 16 vCPUs (Intel Xeon)."]}}